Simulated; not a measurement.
{"formula": "Rb3U3SnSe8", "space_group": "R-3m", "property": "orbital make-up of the electronic states", "method": {"name": "r²SCAN+rVV10, with Löwdin's projections of the states", "program": "our DFT code", "known_error": "In our tests on 61 crystals, our DFT code and VASP agreed within 0.05 eV on a centre and 1 point on a share nine times in ten, but another choice of orbitals often changes a share by 10 to 60% of itself, and typically moves a centre by 0.1 eV, or by 0.3 for an early metal's d and 0.7 for a metal's p."}, "notes": ["Our DFT code projects the states on free atoms' orbitals, made orthogonal by Löwdin's method, and our own script averages over energy, so counts and shares are approximate.", "A shell's centre is the mean energy of the middle 80% of its filled states, over all its element's atoms, and its marks are the means around their 10% and 90% points. Its count includes its share of the bonds, so a formally empty shell has one too.", "In reality the 5f states of U are much changed by spin–orbit coupling and by correlation, which are left out, so their figures are only a rough guide.", "Densities of states are of both spins, and are converged to about 5%, except beside narrow peaks and in dips. Those at the Fermi level are averaged over about 0.1 eV, so beside a steep edge they take in its tail.", "The empty d shell of Rb isn't projected on, though those of Ca, Sr and Ba are. So the other atoms' figures take in part of that weight, and can read up to about a fifth higher than they would beside one of those three.", "The rest of the states lies in shells that aren't named, such as most elements' outer s, or in no orbital, as between the atoms. Most metals' empty p shells aren't projected on, so their neighbours' counts and shares take in part of that weight.", "The d shell of U is wide enough to take in part of the neighbours' states, so its weight in the filled states and at the Fermi level can be too high.", "These states are calculated without spin–orbit coupling, which would split Rb 4p, Se 4p and Sn 5p.", "The remaining notes are on the crystal's structure and ground state.", "A partly filled 5f shell has several states in r²SCAN, and a calculation can end in one that is up to 0.1 eV per atom above the lowest, with another gap and another ranking of the magnetic orders.", "The ground state's moments on uranium are the spins alone, without the orbital moments that spin–orbit coupling brings. The real moments on uranium, and their order, may be quite different, or they may vanish.", "r²SCAN puts the filled 5f levels of uranium too high and the empty ones too low, which can close a gap, and then makes its magnetic order unreliable.", "r²SCAN+rVV10 can give a metal moments that are too large, or that the real one lacks, and can choose the wrong order."], "caution": "The crystal's structure or ground state is in some doubt; see the notes after the results.", "structure": {"cell": {"a": 8.525, "c": 23.581}, "sites": [["Rb", "9d", 0.5, 0, 0.5], ["U", "9e", 0.5, 0, 0], ["Sn", "3a", 0, 0, 0], ["Se", "6c", 0, 0, 0.267], ["Se", "18h", 0.1593, 0.8407, 0.6013]], "relaxed_in": "r²SCAN+rVV10", "starting_structure": "a calculated one from the Alexandria database"}, "values": {"filled_shells": {"Rb 4p": {"electrons_per_atom": 6.0, "centre_eV": -11.91, "lower_mark_eV": -12.3, "upper_mark_eV": -11.8}, "U 6d": {"electrons_per_atom": 2.2, "centre_eV": null, "lower_mark_eV": null, "upper_mark_eV": -1.8}, "U 5f": {"electrons_per_atom": 3.0, "centre_eV": -0.83, "lower_mark_eV": -2.5, "upper_mark_eV": -0.2}, "Sn 5s": {"electrons_per_atom": 1.9, "centre_eV": -5.55, "lower_mark_eV": -8.3, "upper_mark_eV": -0.7}, "Sn 5p": {"electrons_per_atom": 1.7, "centre_eV": null, "lower_mark_eV": null, "upper_mark_eV": -2.5}, "Se 4p": {"electrons_per_atom": 4.6, "centre_eV": -2.93, "lower_mark_eV": -4.1, "upper_mark_eV": -1.9}}, "states_at_the_fermi_level_per_eV_per_atom": 0.29, "mean_states_per_eV_per_atom_in_ranges_from_the_fermi_level": {"−1.5 to 0 eV": 0.4, "−0.3 to 0 eV": 0.28, "0 to 0.3 eV": 0.24, "0 to 1.5 eV": 0.53}, "shares_at_the_fermi_level_percent": {"U 5f": 76, "U 6d": 11, "Se 4p": 10, "the rest": 3}, "states_at_the_fermi_level_per_eV_per_atom_of_its_element": {"U 6d": 0.15, "U 5f": 1.12, "Sn 5s": 0.011, "Sn 5p": 0.003, "Se 4p": 0.055}}, "ground_state": {"method": "r²SCAN+rVV10", "program": "our DFT code", "energy_above_hull_meV_per_atom": 5, "magnetic_order": "ferromagnetic", "kind_of_order_is_decided_in_this_method": false}, "notes_on_the_results": {"notes": ["Part of U 6d lies far down, among the s bands, which pull its lower mark down to −13.1 eV, and can pull its centre too, which comes out at −4.52 eV, so neither is given as a value.", "Part of Sn 5p lies far down, among the s bands, which pull its lower mark down to −11.6 eV, and can pull its centre too, which comes out at −4.26 eV, so neither is given as a value.", "Energies are from the Fermi level, and states are counted down to −12 eV, or −17 for Rb 4p, U 6d, Sn 5s, Sn 5p and Se 4p. A shell may have gaps between its marks, so its centre is a mean and needn't be a level. Weight in a distant band can pull a mark far out, and the centre too.", "Within 1.5 eV of the Fermi level the density of states, per eV and atom and averaged over about 0.1 eV, is highest (1.53) at the upper end of that range. Within 1.5 eV of the Fermi level it is lowest (0.040) at the lower end of that range.", "The remaining notes are on the crystal's structure and ground state.", "The magnetic order is undecided, since the lowest states are too close to rank with confidence."]}, "run_times": {"this_property": ["Our DFT code, r²SCAN+rVV10 single point with density of states (15 atoms, 5×5×5 k-mesh, 10×10×10 k-mesh for the density of states, spin-polarised): 4.0 min on 16 vCPUs (Intel Xeon)."]}}